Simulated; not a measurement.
{"formula": "Zn3WN4", "space_group": "Pmn2_1", "property": "point defect", "of": {"defect": "Mn on Zn's site", "site": ["Zn", "4b", 0.2487, 0.3324, 0.4993]}, "method": {"name": "DD-RSH-CAM supercell at one k-point, with the atoms held where r²SCAN left them after a search in PBEsol, and corrected for its size", "program": "VASP 6.6.1, with our DFT code for the band gap and the permittivities, and pydefect 0.10.1 for the correction", "known_error": "Only four levels of V to Ni in semiconductors were checked, which were 0.5 eV from measured ones on average and up to 1.2."}, "notes": ["Where Mn has a partly filled d or f shell, its levels are less sure, since its structures and spins come from semilocal functionals, and a hybrid too can misplace such a shell.", "Only the nearest neighbours are listed, so longer bonds may be left out.", "The remaining notes are on the crystal's structure and ground state.", "The gap in r²SCAN is typically 20 to 30% too narrow, by our tests."], "caution": "Some of these results are doubtful; see the notes after them.", "values": {"host_band_gap_eV": 4.21, "stable_charges": [1, 0], "transition_levels": [{"charges": "+1/0", "above_valence_band_eV": 0.46, "below_conduction_band_eV": 3.75}]}, "structure": {"cell": {"a": 6.514, "b": 5.634, "c": 5.309}, "sites": [["Zn", "2a", 0, 0.1676, 0], ["Zn", "4b", 0.2487, 0.3324, 0.4993], ["W", "2a", 0, 0.83, 0.5], ["N", "2a", 0, 0.1433, 0.6163], ["N", "2a", 0, 0.8292, 0.1498], ["N", "4b", 0.2366, 0.6735, 0.6159]], "relaxed_in": "r²SCAN", "starting_structure": "a calculated one from the Materials Project"}, "ground_state": {"method": "r²SCAN", "program": "our DFT code", "energy_above_hull_meV_per_atom": 0, "magnetic_order": "none"}, "notes_on_the_results": {"notes": ["Charges from +3 to −3 were calculated, in a supercell of 64 atoms whose images lie 10.1 Å apart. There, at one mean-value k-point, away from Γ, VASP relaxed 42 defect structures with PBEsol, and then, with r²SCAN, the best at each charge that the defect held. A relaxation stops, often at its first step in the second functional, once it is predicted to gain under 4 meV more in the first or 8 meV in the second, and that gain is counted. One that runs out of steps may have up to 50 meV left. The size correction (after Kumagai and Oba) uses a static permittivity of 11.4 to 13.6 by axis. Of two sites it is on the one that is lowest at a charge of +3, by 0.07 eV in PBEsol. Its other charges were started only there, and on another site its levels may differ.", "VASP then ran DD-RSH-CAM on seven of the defect's structures and on the perfect cell, with the atoms held. Those are the states that were stable in r²SCAN or might become so, with any other spin that lay lowest in PBEsol but that neither of the two could hold, and the hybrid hasn't tested any other charge. The valence-band top is the perfect cell's highest level, moved by r²SCAN's step from its k-point to the true top, and the gap of 4.2 eV is DD-RSH-CAM's by our DFT code. These values leave out spin–orbit coupling, which hardly changes the ground state's gap. DD-RSH-CAM's share of exact exchange falls from 100% at short range to 16% at long range, which is the inverse of the crystal's electronic permittivity, and is half way between at 0.3 Å. Where a band edge is made of d levels whose shell isn't full, DD-RSH-CAM's gap can be far too wide: by 1 to 3 eV in the monoxides from MnO to NiO (Liu et al., 2020, J. Phys.: Condens. Matter 32, 015502). In our tests it is 0.7 eV too wide in TiO₂, whose shell is empty, and in LiCoO₂, whose cobalt has no moment, it is 6.5 eV where HSE06 gives 4.2.", "As the Fermi level rises through the gap, the defect's charge goes from +1 to 0. (+1/0) lies 0.46 eV above the valence-band top and 3.75 eV below the conduction-band bottom. No negative state was found to be stable in the gap (though the crossing (0/−1) lies only 0.12 eV inside the conduction band).", "Counting from the valence-band top, the study from r²SCAN's energies, in HSE06's gap of 3.8 eV, has (+3/+2) at 0.28 eV; (+2/+1) at 0.62 eV; (+1/0) at 0.97 eV; (0/−1) at 3.69 eV. That puts (+3/+2) 3.56 eV, (+2/+1) 3.23 eV, (+1/0) 2.87 eV and (0/−1) 0.15 eV below HSE06's conduction-band bottom.", "At a charge of +1, with four unpaired electrons and 87% of the atoms' spin on one Mn, it has 4 N at 1.95 to 2.01 Å, where Zn had 4 N at 2.03 Å. At a charge of 0, with five unpaired electrons and 93% of the atoms' spin on one Mn, it has 4 N at 2.06 Å, where Zn had 4 N at 2.03 Å.", "At a charge of −2, DD-RSH-CAM leaves a force of 1.2 eV/Å, net of any in the perfect cell, on an atom of a localised state that misses being stable by 0.50 eV, so that state might gain up to some tenths of an eV by relaxing."]}, "run_times": {"this_property": ["Our DFT code, r²SCAN DFPT permittivity and Born charges with their ground state (16 atoms, 48 k-points, further k-points of its own for the field's response): 59 s on 4 vCPUs (Intel Xeon Platinum 8259CL).", "Our DFT code, RPA@r²SCAN dielectric matrix at one q-point with its ground state (16 atoms, 2 k-points, 813 empty bands, 150 eV screening cutoff): 18 s on 16 vCPUs (AMD EPYC).", "Our DFT code, DD-RSH-CAM single point (16 atoms, 54 k-points): 41 s on 16 vCPUs (AMD EPYC).", "Our DFT code, DD-RSH-CAM's screened stand-in single point with band energies (16 atoms, 54 k-points, bands at 6 k-points): 2.0 min on 16 vCPUs (AMD EPYC).", "Our DFT code, r²SCAN single point (16 atoms, 48 k-points): 11 s on 4 vCPUs (AMD EPYC).", "Our DFT code, HSE06 single point with band energies (16 atoms, 54 k-points, bands at 6 k-points): 1.8 min on 16 vCPUs (AMD EPYC).", "Our DFT code, r²SCAN single point with band energies (16 atoms, 108 k-points, bands at 4 k-points): 21 s on 4 vCPUs (AMD EPYC).", "Our DFT code, r²SCAN DFPT Γ-point phonons, permittivity and Born charges with their ground state (16 atoms, 48 k-points, further k-points of its own for the field's response): 45 s on 16 vCPUs (AMD EPYC).", "pydefect, finite-size charge corrections, 49 runs: 2 to 4 s each on 4 vCPUs, summing to 2.1 min.", "Its runs, timed or not, include those on the perfect crystal, and the semilocal search for the defect's structures."]}}